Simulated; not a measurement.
{"formula": "Li4PbGeO6", "space_group": "C2", "property": "Bader charges", "method": {"name": "r²SCAN, with Bader's analysis of the density", "program": "our DFT code", "known_error": "In our tests on over 100 crystals, our DFT code's and VASP's mean charges of an element differed by 0.01 e in the median, and by about 0.3 e at most, in perchlorates, where our DFT code's match a calculation with all the electrons."}, "notes": ["A Bader charge is not an oxidation state: in a salt it's usually smaller, and in an alloy it also counts how the atoms share the space.", "Our own script averages the atoms' charges, and gives any maximum of the density on a bond between two like atoms of a non-metal or metalloid to those atoms.", "The values leave out spin–orbit coupling.", "The remaining notes are on the crystal's structure and ground state.", "The gap in r²SCAN is typically 20 to 30% too narrow, by our tests."], "values": {"mean_charges_e": {"Li": 0.9, "Pb": 2.09, "Ge": 2.46, "O": -1.36}, "mean_basin_volumes_Å3": {"Li": 3.1, "Pb": 13.3, "Ge": 6.2, "O": 14.2}}, "structure": {"cell": {"a": 5.214, "b": 9.195, "c": 5.137, "beta": 108.38}, "sites": [["Li", "2a", 0, 0, 0], ["Li", "2a", 0, 0.2935, 0], ["Li", "2a", 0, 0.6214, 0], ["Li", "2b", 0, 0.4724, 0.5], ["Pb", "2b", 0, 0.8069, 0.5], ["Ge", "2b", 0, 0.1384, 0.5], ["O", "4c", 0.228, 0.1393, 0.2725], ["O", "4c", 0.2191, 0.9893, 0.7319], ["O", "4c", 0.2225, 0.2836, 0.7317]], "relaxed_in": "r²SCAN", "starting_structure": "a calculated one from the Open Quantum Materials Database"}, "ground_state": {"method": "r²SCAN", "program": "our DFT code", "energy_above_hull_meV_per_atom": 24, "magnetic_order": "none"}, "run_times": {"this_property": ["Our DFT code, r²SCAN single point with Bader charges (12 atoms, 336 k-points): 20 s on 4 vCPUs (AMD EPYC)."]}}